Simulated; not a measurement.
{"formula": "AgBiZnO4", "space_group": "Imma", "property": "electric field gradients and quadrupole couplings", "method": {"name": "r²SCAN", "program": "dft", "known_error": "In our tests on 74 crystals, 83 quadrupole couplings of various elements lay typically 10% from the measured ones, and within 25% four times in five, though small ones can be far off."}, "notes": ["The gradients are for atoms at rest. Vzz is the tensor's principal value of largest size. A coupling is the size of eQVzz/h, for the isotope's tabulated quadrupole moment Q (Stone, IAEA, INDC(NDS)-0833, 2021, and for Bi arXiv:2503.19488). A site's number counts its element's sites in the structure's order. The gradients are calculated with harder PAW data than usual, which can change the gradients at elements other than Bi by about a tenth.", "Spin–orbit coupling is left out, which can move the gradients at and beside Bi. In our tests it moved some heavy elements' by next to nothing, and Bi's in Bi₂Se₃ by over half.", "The remaining notes are on the crystal's structure and ground state.", "r²SCAN puts Cu's and Ag's filled d levels too high, so such a compound's gap is typically 0.8 to 1.5 eV too narrow, and can close."], "caution": "Some of these results are doubtful; see the notes after them.", "structure": {"cell": {"a": 6.229, "b": 6.68, "c": 9.258}, "sites": [["Ag", "4e", 0, 0.25, 0.657], ["Bi", "4a", 0, 0, 0], ["Zn", "4c", 0.25, 0.25, 0.25], ["O", "8h", 0, 0.0414, 0.2242], ["O", "8i", 0.2252, 0.25, 0.0069]], "relaxed_in": "r²SCAN", "starting_structure": "a calculated one from the Alexandria database"}, "values": {"sites": {"Ag": {"Vzz_1e21_V_per_m2": 2.16, "asymmetry": 0.83}, "Bi": {"Vzz_1e21_V_per_m2": -32.0, "asymmetry": 0.9, "Vzz_axis": "at 18° to its shortest bond (to O)", "isotope": "209Bi", "quadrupole_coupling_size_MHz": 326, "highest_NQR_line_MHz": 50.6}, "Zn": {"Vzz_1e21_V_per_m2": 6.85, "asymmetry": 0.37, "isotope": "67Zn", "quadrupole_coupling_size_MHz": 20.2, "highest_NQR_line_MHz": 5.9}, "O1": {"Vzz_1e21_V_per_m2": 9.82, "asymmetry": 0.08, "isotope": "17O", "quadrupole_coupling_size_MHz": 6.08, "highest_NQR_line_MHz": 1.82}, "O2": {"Vzz_1e21_V_per_m2": 7.01, "asymmetry": 0.82, "isotope": "17O", "quadrupole_coupling_size_MHz": 4.34, "highest_NQR_line_MHz": 1.18}}}, "ground_state": {"method": "r²SCAN", "program": "dft", "energy_above_hull_meV_per_atom": 80, "magnetic_order": "none"}, "notes_on_the_results": {"notes": ["By Löwdin's projections, Bi's p orbital along the axis of Vzz holds 0.59 electrons, and the two across it 0.56 each on average. These counts move charge from anions to cations, so they compare only between sites with like neighbours, and to about 0.03 electron. In our tests an imbalance of under 0.2 electron followed the gradient poorly.", "At Ag, Zn, O1 and O2, a coarser mesh of k-points may change the gradient by up to a quarter, or by 0.04 × 10²¹ V/m² where it is small.", "Where the asymmetry is near 1, Vzz's sign and axis say little.", "The remaining notes are on the crystal's structure and ground state.", "Spin–orbit coupling takes the ground state's density of states at the Fermi level from 0.08 to 0.00 per eV per atom."]}, "run_times": {"this_property": ["r²SCAN single point with electric field gradients, 2 runs (14 atoms, 800 eV cutoff): 27 s (8×8×8 k-mesh) and 46 s (10×10×10 k-mesh) on 16 vCPUs (AMD EPYC).", "r²SCAN single point (14 atoms, 8×8×8 k-mesh): 13 s on 16 vCPUs (AMD EPYC).", "Together these used 23 vCPU-minutes."]}}